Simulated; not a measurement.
{"fragment": "SiH3SiH", "formula": "Si2H4", "face": "C54-TiSi₂(131)", "about": "Part of a network of reactions for the thermal atomic layer deposition of TiSi2 on itself. The slab was cut from the crystal at rev-vdW-DF2's lattice (a = 4.805, b = 8.267, c = 8.541 Å), and is 7.5 Å thick, with its lowest 50% of atoms held and Si and Ti outermost. In rev-vdW-DF2 its surface energy is 10% above that of the lowest face that was tried, (111), at chemical potentials midway between those of the film's equilibria with its two neighbouring solids. In rev-vdW-DF2's tests of this slab with Cl, CO and an adatom, a finer k-mesh than the energies' moved an energy of adsorption by up to 0.01 eV (0.8%), a wider cell (where the site was the same) by 0.008 eV (0.5%), and more held layers by 0.01 eV (0.7%), where the percentages are of those energies' mean size. By rev-vdW-DF2's static energies this ending would take up more Si even at the film's Si-poor limit, so a lone fragment here binds to a face that would probably be partly covered. The film is taken to be this form of the crystal, though it may grow in another, or be amorphous.", "method": "Plane-wave PAW DFT. rev-vdW-DF2 made the structures and vibrations, from starts that learned potentials proposed, and r²SCAN+rVV10, optB88-vdW and RPBE are single points on those structures. optB88-vdW is close kin to rev-vdW-DF2, so their agreement shows little, and RPBE has no dispersion, so it binds large fragments too weakly. A star marks what is adsorbed. Each fragment is alone in its cell on a clean face, where a film that grows is crowded and rough. Energies are electronic, with no zero-point energy unless they say so. The slab is Ti24Si48, with its lowest 36 atoms held, in a cell of 1.11 nm² by 25 Å, with a dipole correction. Its k-mesh is 2×2 shifted for structures and 3×3 shifted for energies, which are extrapolated from a Gaussian smearing of 0.2 eV. Each energy had a search for lower electronic states. rev-vdW-DF2's also tested for a magnet, and the other methods have spin only where it found one. Free molecules and solids were relaxed in rev-vdW-DF2 too, in cells and meshes of their own, and each method has one cutoff for them and the slab. Atoms count as bonded within 1.22 times the sum of their covalent radii plus 0.1 Å, and hollows of different stacking aren't told apart. Wavenumbers are with the slab held still, so by the reduced mass the stretch of a bond to one of its atoms is too low, by up to about half where that atom is much the lighter.", "search": "The learned potential PET-MAD relaxed 40 starts, which were made by docking it at random sites. It then tried 16 changes to the lowest. Another learned potential relaxed 96 more starts. DFT relaxed 3 of the proposed structures.", "known_errors": ["Against 9 binding energies of H, O and small molecules on Ru, Rh and Ir, derived from measurements, the mean absolute error was 0.33 eV (29% of the mean size) in rev-vdW-DF2, 0.49 (43%) in r²SCAN+rVV10, 0.33 (29%) in optB88-vdW and 0.29 (25%) in RPBE. In rev-vdW-DF2, all of them were too strong. RPBE's error is mostly that of NH₃ and two alkanes, which it binds too weakly or not at all. In rev-vdW-DF2, 7 differences between them of over 0.2 eV (0.61 on average) were 25% off, and 100% had the right sign. So rev-vdW-DF2 missed our pass mark (0.2 eV and 25%, with differences under 50% off and 85% right in sign). Trends between faces are barely tested. No measured case had a halogen, a precursor or a large ligand, or was on Mo or a compound.", "A random 75 early fragments were searched again, about three times as hard and from another seed. In rev-vdW-DF2 that found a state over 0.1 eV lower (3% of a mean formation energy) in 6 of them, by at most 0.8 eV. The larger ones among them had had about 50 to 65 starts on PET-MAD, where later ones have 112."], "first_starts_that_became_something_else_on_PET-MAD": {"SiH2SiH* + H*": 4, "SiH3Si* + H*": 1}, "formation_energy_eV": {"reaction": "2 SiH4(g) → SiH3SiH* + 2 H2(g)", "rev-vdW-DF2": -1.84, "r²SCAN+rVV10": -1.89, "optB88-vdW": -1.53, "RPBE": -0.91, "range": "0.98 eV, 64% of their mean size (0.36 eV without RPBE)", "signs": "agree"}, "in_rev-vdW-DF2": {"bonded": "Si to 3 Si and 2 Ti; Si to 1 Si and 2 Ti; H to 1 Ti (×2)", "bonds_to_the_slab_Å": {"Si1–Si(s)": [2.41, 2.49, 2.55], "Si1–Ti(s)": [2.79, 2.81], "Si3–Ti(s)": [2.51, 2.52], "Si3–Si(s)": [2.91], "H4–Ti(s)": [1.97], "H5–Ti(s)": [1.92]}, "own_bonds_Å": {"Si1–H2": 1.51, "Si1–Si3": 2.78, "Si3–H4": 1.63, "Si3–H5": 1.65, "Si3–H6": 1.5}, "bader_charge_e": -0.76, "bader_charges_e": {"Si1": 0.32, "H2": -0.6, "Si3": 1.36, "H4": -0.64, "H5": -0.59, "H6": -0.62}, "work_function_eV": {"clean": 4.38, "with_it": 4.48}, "d_band_centre_of_the_bonded_atoms_when_clean_eV": 1.04, "largest_move_of_a_slab_atom_Å": 0.28, "wavenumbers_cm-1": "123 205 213 228 242 285 403 438 485 554 630 661 1087 1166 1348 1456 2041 2123", "poses_and_their_eV_above_it_on_the_structures_mesh": [["Si to 3 Si and 2 Ti; Si to 1 Si and 2 Ti; H to 1 Ti (×2)", 0.0], ["Si to 3 Si and 2 Ti; H to 1 Ti (×2); Si to 1 Ti", 0.0], ["Si to 3 Si and 2 Ti; H to 1 Ti (×2); Si to 1 Ti", 0.07]], "structure_Å": "Si1 0.00 0.00 1.14; H2 -0.38 0.18 2.59; Si3 2.52 -1.07 1.60; H4 3.07 0.45 1.80; H5 3.87 -1.97 1.30; H6 2.23 -1.47 3.01; Si(s) 0.96 -1.13 -0.86; Si(s) -1.87 0.15 -0.59; Si(s) -0.17 2.10 -0.04; Ti(s) 2.40 0.86 -0.01; Ti(s) -1.18 -2.23 -0.09; Ti(s) 3.40 -2.02 -0.55"}, "run_times": ["a search for a fragment's poses with the learned potential PET-MAD (78 atoms): 231 s on 16 vCPUs (Intel Xeon).", "relaxations with a learned potential, and not DFT (78 atoms): 12 s on one shared H100.", "rev-vdW-DF2 relaxation of a slab, 4 runs (72 to 78 atoms): 31 to 89 s each on 16 vCPUs (AMD EPYC, Intel Xeon).", "rev-vdW-DF2 single point on a slab, with a search for lower electronic states, 4 runs (72 to 78 atoms): 14 to 344 s each on 16 vCPUs (AMD EPYC, Intel Xeon).", "r²SCAN+rVV10 single point on a slab, with a search for lower electronic states, 2 runs (72 to 78 atoms): 85 to 104 s each on 16 vCPUs (AMD EPYC).", "optB88-vdW single point on a slab, with a search for lower electronic states, 2 runs (72 to 78 atoms): 31 to 58 s each on 16 vCPUs (AMD EPYC).", "RPBE single point on a slab, with a search for lower electronic states, 2 runs (72 to 78 atoms): 23 to 40 s each on 16 vCPUs (AMD EPYC, Intel Xeon).", "rev-vdW-DF2 force constants of an adsorbate by finite differences in the DFT code (78 atoms): 951 s on 16 vCPUs (Intel Xeon)."]}